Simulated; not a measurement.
{"formula": "BaF2", "space_group": "Pnma", "property": "point defect", "of": {"defect": "Sr on Ba's site"}, "method": {"name": "HSE06 supercell at one k-point, with the atoms held where r²SCAN left them after a search in PBEsol, and corrected for its size", "program": "VASP 6.6.1, with our DFT code for the band gap and the permittivities, and pydefect 0.10.1 for the correction", "known_error": "This sort of defect wasn't checked systematically, but donors' levels deeper than 0.1 eV were 0.3 eV from measured ones on average, and anion vacancies' 0.5 eV; it binds localised holes less deeply than our study in r²SCAN, by up to 2 eV in the widest gaps."}, "notes": ["Charges from +2 to −2 were calculated, in a supercell of 48 atoms whose images lie 10.4 Å apart. There, at one mean-value k-point, away from Γ, VASP relaxed 16 defect structures with PBEsol, and then, with r²SCAN, the best at each charge that the defect held. A relaxation stops, often at its first step in the second functional, once it is predicted to gain under 4 meV more in the first or 8 meV in the second, and that gain is counted. One that runs out of steps may have up to 50 meV left. The size correction (after Kumagai and Oba) uses a static permittivity of 10.1 to 11.3 by axis.", "An electron that might trap itself beside it wasn't sought.", "The remaining notes are on the crystal's structure and ground state.", "A real form can lie above another if it is made at high pressure or temperature. DFT can also misrank two forms, as r²SCAN puts rutile above anatase, and hcp Co above bcc.", "The gap of a halide in r²SCAN is typically 25 to 35% too narrow, by our tests."], "caution": "Some of these results are doubtful; see the notes after them.", "structure": {"cell": {"a": 6.692, "b": 4.042, "c": 7.929}, "sites": [["Ba", "4c", 0.2492, 0.25, 0.1161], ["F", "4c", 0.3578, 0.25, 0.4308], ["F", "4c", 0.4699, 0.25, 0.8305]], "relaxed_in": "r²SCAN", "starting_structure": "a calculated one from the Materials Project"}, "values": {"stable_charges": null, "transition_levels": null}, "ground_state": {"method": "r²SCAN", "program": "our DFT code", "energy_above_hull_meV_per_atom": 20, "magnetic_order": "none"}, "notes_on_the_results": {"notes": ["VASP then ran HSE06 on four of the defect's structures and on the perfect cell, with the atoms held. Those are the states that were stable in r²SCAN or might become so, and the hybrid hasn't tested any other charge. The valence-band top is the perfect cell's highest level, moved by r²SCAN's step from its k-point to the true top, and the gap of 9.1 eV is HSE06's by our DFT code.", "Its levels in HSE06 aren't settled, since the study in r²SCAN, with self-interaction taken out, traps a hole on it, and the hybrid binds it less than that study does, and by under 0.6 eV if at all, on a structure from that study.", "Counting from the valence-band top, the study from r²SCAN's energies, in the same gap, has (+1/0) at 1.77 eV; (0/−1) at 8.77 eV. That study's energy at a charge of +1 isn't plain r²SCAN's, whose self-interaction tends to spread a carrier. The trapped hole's energy is taken from its orbital, as calculated in the same structure without that carrier. Not all of that study's levels are settled.", "These further numbers aren't settled. By HSE06's own states, at +1, 0, −1 and −2, (+1/0) lies 0.54 eV above the valence-band top, and (0/−1) lies 0.26 eV below the conduction-band bottom.", "The remaining notes are on the crystal's structure and ground state.", "The crystal lies 20 meV per atom above another structure of this formula, a measured one (COD 9009004) in space group Fm-3m."]}, "run_times": {"this_property": ["Our DFT code, r²SCAN single point (12 atoms, 54 k-points): 9 s on 4 vCPUs (AMD EPYC).", "Our DFT code, HSE06 single point (12 atoms, 45 k-points): 27 s on 16 vCPUs (AMD EPYC).", "Our DFT code, r²SCAN single point with band energies (12 atoms, 108 k-points, bands at 4 k-points): 12 s on 4 vCPUs (AMD EPYC).", "Our DFT code, r²SCAN DFPT Γ-point phonons, permittivity and Born charges with their ground state (12 atoms, 54 k-points, further k-points of its own for the field's response): 25 s on 16 vCPUs (AMD EPYC).", "pydefect, finite-size charge corrections, 26 runs: 2 to 4 s each on 4 vCPUs (AMD EPYC), summing to 79 s.", "Its runs, timed or not, include those on the perfect crystal, and the semilocal search for the defect's structures."]}}